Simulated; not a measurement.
{"formula": "CuAs2O4", "space_group": "P4_2/mbc", "property": "the optical frequencies, with the atoms that move in each", "method": {"name": "lattice dynamics at Γ, starting from the crystal as relaxed in r²SCAN0", "program": "our DFT code", "as_run": ["Our DFT code calculated the vibrations at Γ from displacements in r²SCAN0, for the relaxed crystal, in its magnetic order. The force constants come from a coarser k-mesh than usual, on which soft polar vibrations come out too soft."], "in_general": "The harmonic frequencies at the zone centre of the primitive cell are calculated in the ground state's own method and magnetic order, for a metal or an insulator. They leave out the longitudinal shift, anharmonicity and the rest of the zone, so they can't show that a crystal is stable. Against 15 or more crystals' measurements, r²SCAN's and HSE06's highest frequency was typically 2 or 3% off, more if soft. Our DFT code gives the force constants, or VASP the forces on displaced atoms, from which our own scripts take them. The scripts impose the crystal's symmetry and the acoustic sum rule, and find the modes."}, "notes": ["Our DFT code calculated the vibrations at Γ from displacements in r²SCAN0, for the relaxed crystal, in its magnetic order. The force constants come from a coarser k-mesh than usual, on which soft polar vibrations come out too soft."], "caution": "Some of these results are doubtful; see the notes after them.", "structure": {"cell": {"a": 8.608, "c": 5.514}, "sites": [["Cu", "4d", 0, 0.5, 0.25], ["As", "8h", 0.16, 0.2017, 0], ["O", "8g", 0.2044, 0.7044, 0.25], ["O", "8h", 0.1201, 0.4002, 0]], "relaxed_in": "r²SCAN0", "starting_structure": "a measured one from the Crystallography Open Database"}, "values": {"lowest_optical_vibration_at_Γ_in_cm⁻¹": null, "highest_vibration_at_Γ_without_the_longitudinal_shift_in_cm⁻¹": null}, "notes_on_the_results": {"notes": ["This tool's values are printed only as calculated, and are too unsure to count as results. It has a soft vibration that may be polar, which may need a finer k-mesh than is used for a cell of this size.", "Optical vibrations at Γ in cm⁻¹, each with the element that has the largest share of its kinetic energy: 37 (72% As), 57 (×2, 67% As), 65 (67% As), 72 (74% As), 73 (×2, 48% As), 78 (63% O), 84 (×2, 47% As), 96 (54% O), 102 (×2, 82% Cu), 125 (67% As), 138 (×2, 93% O), 140 (70% As), 140 (×2, 57% O), 141 (68% As), 145 (70% As), 178 (57% O), 187 (60% O), 188 (×2, 61% As), 189 (54% As), 202 (×2, 63% Cu), 211 (65% As), 234 (58% O), 251 (55% O), 262 (72% As), 266 (×2, 35% O), 275 (80% As), 288 (×2, 56% As), 289 (×2, 65% O), 328 (58% O), 353 (47% O), 389 (53% O), 406 (×2, 80% O), 417 (60% O), 422 (×2, 99% O), 431 (×2, 43% O), 441 (47% O), 453 (72% O), 463 (57% O), 468 (×2, 75% O), 485 (82% O), 519 (80% O), 525 (80% O), 526 (85% O), 528 (×2, 86% O), 534 (79% O), 535 (×2, 77% O), 536 (83% O), 565 (83% O), 599 (×2, 94% O), 602 (98% O), 615 (100% O), 635 (×2, 88% O), 676 (90% O), 696 (92% O), 764 (×2, 89% O), 800 (×2, 90% O), 806 (91% O), 827 (91% O), 842 (90% O), 858 (90% O). In a polar crystal these are the transverse frequencies.", "Each element's frequency in cm⁻¹, if one of its atoms moved in every primitive cell, all in step, with the other atoms held, as a root mean square over sites and directions: Cu 264, As 301 and O 509. The root mean square of all the frequencies at Γ, with the three acoustic ones as zero, is 429 cm⁻¹."]}, "run_times": {"this_calculation": ["Our DFT code, r²SCAN0 finite-difference Γ-point phonons with their ground state (28 atoms, 8 k-points, spin-polarised): 24 min on 32 vCPUs (AMD EPYC)."]}}